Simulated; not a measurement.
{"formula": "RbPbF3", "space_group": "Pm-3m", "property": "relaxed structure and formation energy", "method": {"name": "r²SCAN", "program": "dft", "known_error": "On oxides and halides in our tests, it missed measured formation enthalpies by 0.07 eV per atom and volumes by 1% on average. Its competing phases and elements may have used any of our builds. Put on one zero, their energies agreed within 0.13 meV per atom in nine of ten, but about one magnetic run in fifty ended in another state."}, "notes": ["A learned potential took the relaxation's first steps, and DFT finished it. No distortion of lower symmetry was looked for, except any that an order of spins or orbitals brings, so the crystal may be unstable against one.", "The values with spin–orbit coupling rest on a further run, with no atom moved. All the others leave it out. In our tests on four compounds of Pb, formation energies lay 0.12 eV per atom below measured enthalpies on average without the coupling, and 0.03 below with it.", "The hull is built from a list of measured and predicted phases of these elements, in the same method. Most of those were relaxed by a learned potential and then loosely by DFT, which in a few left the potential's cell as it was.", "Without spin–orbit coupling, which lowers free atoms of Tl, Pb, Bi and Po, the cohesive energy is too high.", "The formation energy is relative to bcc Rb, fcc Pb and F₂ molecules.", "A real form can lie above another if it is made at high pressure or temperature. DFT can also misrank two forms, as r²SCAN puts rutile above anatase, and hcp Co above bcc.", "Without spin–orbit coupling, the gap in r²SCAN of a halide of Tl or Pb is typically about 10% too narrow.", "With spin–orbit coupling a gap in r²SCAN is usually too narrow, so it needn't be nearer the real one than the gap without."], "values": {"formation_energy_eV_per_atom": -2.639, "energy_above_hull_meV_per_atom": 68, "cohesive_energy_eV_per_atom": 3.88, "band_gap_eV": 3.34, "gap_is_direct": true, "least_direct_gap_eV": 3.34, "density_g_per_cm3": 5.26, "volume_Å3_per_atom": 22.08, "magnetic_order": "none", "formation_energy_with_spin_orbit_eV_per_atom": -2.567, "band_gap_with_spin_orbit_eV": 2.13, "least_direct_gap_with_spin_orbit_eV": 2.13, "dimensions_of_bonding": 3, "is_polar": false, "nearest_neighbours_Å": {"Pb–F": 2.4, "Rb–F": 3.39}, "neighbours": {"Rb": "12 F at 3.39 Å [RbF₁₂ cuboctahedron]", "Pb": "6 F at 2.40 Å [PbF₆ octahedron]", "F": "2 Pb at 2.40 Å (180° apart) and 4 Rb at 3.39 Å"}, "lowest_mixture_of_other_formulas": [{"formula": "Rb3PbF5", "space_group": "Pnma", "share_of_atoms": 0.6, "formation_energy_eV_per_atom": -2.786, "structure_is_by_analogy": true}, {"formula": "PbF2", "space_group": "Fm-3m", "share_of_atoms": 0.4, "formation_energy_eV_per_atom": -2.557, "structure_is_from": "the Materials Project"}], "energy_above_that_mixture_meV_per_atom": 56}, "structure": {"cell": {"a": 4.797}, "sites": [["Rb", "1a", 0, 0, 0], ["Pb", "1b", 0.5, 0.5, 0.5], ["F", "3c", 0, 0.5, 0.5]], "relaxed_in": "r²SCAN", "before_relaxation": {"source": "a calculated one from the Materials Project", "space_group": "Pm-3m", "cell": {"a": 4.862}, "sites": [["Rb", "1a", 0, 0, 0], ["Pb", "1b", 0.5, 0.5, 0.5], ["F", "3c", 0, 0.5, 0.5]]}}, "notes_on_the_results": {"notes": ["Through its 6 F, Pb shares corners with 6 Pb (Pb–F–Pb 180°). That count leaves out Rb.", "The crystal lies 68 meV per atom above another structure of this formula, one built by analogy with a form of CsSnF₃, in space group Pnma. That structure has a formation energy of −2.706 eV per atom and 19.4 Å³ per atom, and is listed with 20 atoms in its primitive cell. On its own mesh of k-points, that structure's gap is 4.9 eV in r²SCAN.", "The relaxed crystal is itself among the listed phases, one from the Materials Project, and the Materials Project or the COD lists a sample in its space group.", "No moments survive from a start with parallel spins.", "The band gap is direct, at R. The conduction bands are as low at X, to within 0.01 eV."]}, "run_times": {"relaxation_and_ground_state": ["r²SCAN single point, 3 runs (5 atoms): from 5 s (500 k-points) to 7 s (5×5×5 k-mesh, spin-polarised) on 4 vCPUs (AMD EPYC), summing to 17 s.", "r²SCAN relaxation (5 atoms, 5×5×5 k-mesh, 4 steps): 7 s on 4 vCPUs (AMD EPYC).", "r²SCAN single point with band energies, 3 runs (5 atoms, 5×5×5 k-mesh): from 4 s (bands at 10 k-points) to 6 s (bands at 36 k-points) on 4 vCPUs (AMD EPYC), summing to 15 s.", "r²SCAN+SOC single point with band energies (5 atoms, 54 k-points, bands at 7 k-points): 7 s on 4 vCPUs (AMD EPYC).", "r²SCAN+SOC single point with band energies (5 atoms, 54 k-points, with a search for the band edges over many further k-points): 7 s on 16 vCPUs (AMD EPYC).", "Together these used 4.9 vCPU-minutes."]}}